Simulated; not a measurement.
{"material": "amorphous Al₈₂Zr₁₈ oxide", "nominal_atomic_percent": {"Al": 31.66, "O": 61.39, "Zr": 6.95}, "how_its_cells_were_made": "The learned potential PET-MAD-S 1.6 cooled 6 melts of about 101 atoms (starting temperature 3000 to 3400 K) at 66 to 75 K/ps, with its pressure corrected to DFT's, to 45% of their starting temperature, and then to 300 K in a few ps. VASP, in r²SCAN+rVV10 without spin, then relaxed each glass's atoms and volume at 0 K. Springs kept the hot anions from pairing. So fast a quench leaves more disorder than a real glass has, and the composition may really crystallise or unmix.", "cell": "Number 1 of 6. One cell's values scatter about the glass's.", "atoms_in_the_cell": {"Al": 32, "O": 62, "Zr": 7}, "structure": {"method": "A learned potential's quench, last relaxed in r²SCAN+rVV10 by our DFT code.", "cubic_cell_side_angstrom": 10.285, "positions_angstrom": {"Al": [[5.05, 7.7, 1.48], [6.19, 7.88, 8.81], [4.72, 0.29, 8.55], [8.35, 6.25, 0.04], [3.21, 6.91, 5.13], [0.82, 2.36, 5.93], [0.46, 5.18, 5.15], [2.12, 1.71, 9.22], [9.59, 6.57, 2.96], [7.46, 4.02, 8.45], [7.62, 1.76, 2.22], [9.07, 3.95, 2.44], [6.2, 4.13, 0.7], [1.54, 9.31, 10.01], [9.46, 1.36, 7.72], [2.83, 3.65, 4.48], [0.68, 4.52, 10.27], [9.13, 8.82, 8.96], [3.9, 2.01, 6.49], [5.8, 5.67, 3.47], [2.13, 7.14, 1.23], [6.37, 0.02, 6.27], [9.83, 6.16, 7.6], [6.02, 2.81, 4.32], [1.84, 4.27, 7.57], [3.61, 4.86, 1.48], [7.34, 1.37, 9.51], [3.77, 9.95, 4.43], [4.72, 3.65, 8.7], [9.78, 0.27, 0.94], [9.06, 8.12, 5.7], [8.43, 1.07, 4.65]], "O": [[9.76, 5.63, 9.48], [0.43, 9.24, 5.42], [10.13, 6.64, 5.77], [8.42, 0.15, 8.53], [7.61, 3.46, 1.55], [6.26, 2.86, 9.62], [7.09, 5.18, 9.83], [4.49, 4.48, 10.25], [3.54, 4.79, 7.9], [1.34, 2.57, 4.22], [3.0, 7.74, 6.75], [5.3, 4.63, 2.2], [2.02, 5.38, 0.7], [2.11, 9.01, 1.49], [8.49, 2.58, 8.54], [8.22, 5.24, 7.33], [3.08, 0.47, 5.89], [2.48, 3.09, 6.32], [6.39, 7.08, 2.55], [8.25, 1.06, 0.73], [1.36, 5.95, 7.85], [6.65, 4.47, 4.49], [3.09, 1.86, 0.69], [8.99, 7.8, 7.52], [5.89, 9.31, 7.83], [4.39, 2.85, 4.93], [5.34, 1.17, 7.11], [7.73, 7.81, 9.72], [4.93, 7.68, 10.02], [2.24, 5.38, 4.87], [2.18, 7.63, 9.8], [0.6, 9.18, 8.42], [2.9, 3.72, 2.68], [8.73, 2.43, 3.45], [0.31, 4.02, 6.46], [8.77, 5.81, 1.67], [9.91, 8.92, 0.35], [2.8, 8.45, 4.26], [9.77, 4.99, 3.74], [6.86, 1.6, 5.25], [7.97, 9.67, 5.57], [5.41, 9.55, 4.91], [5.97, 4.0, 7.42], [0.9, 0.87, 0.04], [9.18, 8.15, 3.64], [7.41, 7.22, 5.21], [7.8, 0.15, 3.13], [4.82, 6.28, 4.82], [0.2, 3.44, 1.39], [3.7, 2.19, 8.39], [5.23, 9.27, 2.25], [3.71, 6.67, 1.96], [0.25, 0.47, 2.56], [0.93, 7.08, 2.58], [5.85, 1.92, 2.65], [1.0, 1.33, 7.57], [5.68, 0.49, 10.05], [9.53, 1.53, 5.94], [2.97, 10.14, 8.9], [1.39, 3.41, 9.1], [3.17, 0.69, 3.11], [5.47, 6.7, 7.71]], "Zr": [[6.51, 5.7, 6.28], [3.37, 6.67, 8.48], [6.94, 8.74, 3.74], [1.76, 9.47, 6.89], [0.97, 8.99, 3.3], [4.6, 0.8, 1.55], [1.64, 2.1, 2.19]]}}, "density": {"method": "The volume that VASP's r²SCAN+rVV10 gave after the learned potential's quench.", "known_error": "It was 4% from the measured density (root mean square) in 45 oxide glasses and dense films.", "g_per_cm3": 3.81}, "thermal_conductivity": {"method": "Calculated by the harmonic theory of Allen and Feldman, in r²SCAN+rVV10 without spin, by our plane-wave PAW DFT code. That relaxed the cell's atoms again at its volume, to 0.003 eV/Å, and found its force constants by perturbation theory, at 500 eV and Γ. They were interpolated to 4×4×4 wavevectors, with the long-ranged forces of the Born charges. A mode's diffusivity sums its couplings to the others by the heat flux, and we gave that sum's delta function a Gaussian's standard deviation of 1.4 meV, which is four spacings of the lower half of the modes. The modes have Bose–Einstein statistics, and the structure is frozen at every temperature. Anharmonicity, the long free paths of sound waves, any electrons' heat and a film's interfaces are left out.", "known_error": "It usually reads low, and it failed its check on films. For about 55 bulk oxide glasses at room temperature, it gave a median 0.8 of the measured value, and 0.65 to 1.1 for eight in ten. About a quarter of those were measured as diffusivities, which we multiplied by our own heat capacities. For 19 oxide and nitride films the median was 0.8 too, but that range was 0.5 to 1.6, and it predicted the changes between one laboratory's films no better than assuming none. In–Zn and In–Ga–Zn oxides read 0.45 to 0.75, and no oxide of Hf or Zr could be checked. Other temperatures are nearly unchecked, and the cold values can be much lower still, as Si₃N₄'s was at 100 K.", "cautions": ["Some of these results are doubtful; see the notes after them."], "at_300_k_w_per_m_k": 1.39, "along_x_y_and_z_at_300_k_w_per_m_k": [1.43, 1.34, 1.41], "by_temperature_w_per_m_k": {"100 K": 0.517, "150 K": 0.826, "200 K": 1.07, "250 K": 1.26, "300 K": 1.39, "400 K": 1.57, "500 K": 1.67, "600 K": 1.73}, "notes_on_the_results": {"cautions": ["In this cell, halving or doubling the Gaussian changes the value at 100 K by 12%."]}}, "dielectric_response": {"method": "Perturbation theory in r²SCAN+rVV10 by our DFT code, on a shifted 2×2×2 mesh, with the ions' part from the harmonic modes at Γ. One soft mode can dominate that part in a cell.", "known_error": "These weren't themselves checked against measurements. In 356 oxide cells both constants were a median 2% above those of a method in VASP, whose static constant erred by about 25% against measured oxides. That one was 1.6 to 1.8 times too high for five of nine films with much La or Zr, and only 0.4 to 0.6 of the four highest measured constants, those of Nb₂O₅, SrTa₂O₆, LaLuO₃ and a bismuth borate.", "electronic_dielectric_constant": 3.27, "static_dielectric_constant": 10.7, "mean_born_charges_e": {"Al": 2.86, "O": -2.01, "Zr": 4.74}}, "run_times": ["r²SCAN+rVV10 relaxation, perturbation theory with a field and Allen–Feldman sums in our DFT code (101 atoms): 353 s on 16 vCPUs (AMD EPYC)."]}